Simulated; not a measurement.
{"material": "amorphous Al₄₈Si₂₅Na₁₅Y₁₂ oxide", "family": "silicate glasses and oxynitrides", "design": {"base": "Al", "second": "Y", "second_percent": 12, "third": "Si", "third_percent": 25, "fourth": "Na", "fourth_percent": 15, "nitrogen": 0}, "nominal_atomic_percent": {"Al": 19.39, "Na": 6.06, "O": 59.6, "Si": 10.1, "Y": 4.85}, "method": "The learned potential PET-MAD-S 1.6 cooled 6 melts of about 99 atoms (starting temperature 3800 to 4200 K) at 84 to 93 K/ps, with its pressure corrected to DFT's, to 45% of their starting temperature, and then to 300 K in a few ps. r²SCAN+rVV10 then relaxed each glass's atoms and volume at 0 K. Springs kept the hot anions from pairing. So fast a quench leaves more disorder than a real glass has, and the composition may really crystallise or unmix. VASP then calculated the cells in r²SCAN+rVV10 at one k-point, without spin. A cell counts as relaxed if no force is over 0.15 eV/Å. A learned potential proposes how the ions follow a strain or a field, and directions in which it slides are pinned. That can leave one cell's modulus a fifth too high. The moduli are Voigt's averages, an upper bound. Neighbours are counted within 1.32 times the cation's usual distance to its three nearest anions, and their means are over the cations. The mean bond length averages each kind of bond's median. The formation energy is from the elements' crystals and molecules, whose runs had their own cutoff and k-meshes, with no correction. The electrons' responses are plain r²SCAN's. The spectrum is of independent electrons on a finer mesh, with the empty bands raised by HSE06's shift. Tauc's line is fitted where α is 30,000 to 200,000 per cm, and no gap is given where it ends well below the cells' lowest transitions. The index is at 633 nm, from ε∞ in a finite field, with that spectrum's dispersion.", "check_against_measurements": {"summary": "Against measurements on dense films and bulk glasses of oxides and oxynitrides, this method's mean error, and its root-mean-square error in a change, were: density 1% low and 5% (45 cases); Young's modulus 18% low and 21% (29 cases); index 1% high and 3% (34 cases); dielectric constant κ 3% low and 37% (76 cases); Tauc gap 13% low and 23% (31 cases, and 1 with no value). Over amorphous materials of all sorts, they were 1% high and 2% for 50 bond lengths, and 1% high and 13% for 53 coordination numbers. No formation energy or thermal conductivity was compared.", "properties": {"density": {"bar": "met", "least_change_taken_as_resolved": "12%"}, "Young's modulus": {"bar": "missed, with an error in a change of 21% (23% among films), against a bar of 11% and 64% for predicting no change", "least_change_taken_as_resolved": "26%"}, "refractive index": {"bar": "missed, with an error in a change of 4.1% among films, against a bar of 3.5% and 19% for predicting no change", "least_change_taken_as_resolved": "7%"}, "dielectric constant κ": {"bar": "missed, with an error in a change of 37% (45% among films), against a bar of 15% and 90% for predicting no change", "least_change_taken_as_resolved": "57%"}, "Tauc gap": {"bar": "missed, with an error in a change of 23%, against a bar of 9% and 39% for predicting no change", "least_change_taken_as_resolved": "26%"}, "mean bond length": {"bar": "missed, with an error in a change of 2.7% among films, against a bar of 2% and 22% for predicting no change", "least_change_taken_as_resolved": "4%"}, "mean coordination number": {"bar": "missed, with an error in a change of 13% (15% among films), against a bar of 10% and 69% for predicting no change", "least_change_taken_as_resolved": "17%"}}}, "density_g_per_cm3": {"mean": 3.013, "standard_error": 0.048, "cells": 6}, "youngs_modulus_gpa": {"mean": 88.574, "standard_error": 3.36, "cells": 6}, "refractive_index": {"mean": 1.612, "standard_error": 0.004, "cells": 4}, "static_dielectric_constant": {"mean": 7.277, "standard_error": 0.181, "cells": 4}, "tauc_gap_ev": {"mean": 6.166, "standard_error": 0.079, "cells": 4}, "mean_coordination": {"mean": 4.625, "standard_error": 0.044, "cells": 6}, "mean_bond_length_angstrom": {"mean": 1.947, "standard_error": 0.006, "cells": 6}, "formation_energy_ev_per_atom": {"mean": -3.141, "standard_error": 0.012, "cells": 6}, "reuss_lower_bound_on_youngs_modulus_gpa": 79.569, "neighbours": {"Al": {"O": {"number": 4.27, "median_distance_angstrom": 1.776}}, "Na": {"O": {"number": 5.389, "median_distance_angstrom": 2.428}}, "O": {"Al": {"number": 1.387, "median_distance_angstrom": 1.776}, "Na": {"number": 0.548, "median_distance_angstrom": 2.428}, "Si": {"number": 0.678, "median_distance_angstrom": 1.626}, "Y": {"number": 0.523, "median_distance_angstrom": 2.315}}, "Si": {"O": {"number": 4.0, "median_distance_angstrom": 1.626}}, "Y": {"O": {"number": 6.379, "median_distance_angstrom": 2.315}}}, "spectrum": {"note": "Near and below the gap it includes the defect states that so fast a quench leaves.", "photon_energy_ev": [5.2, 5.7, 6.2, 6.7, 7.2, 7.7, 8.2, 8.7, 9.2], "epsilon_2": [0.001, 0.009, 0.046, 0.123, 0.318, 0.662, 1.056, 1.386, 1.634]}, "notes_on_the_results": {"remarks": ["HSE06's highest filled and lowest empty levels at Γ, which may be a defect's, lie 5.68, 5.80, 5.38, 5.22 eV apart in the cells. It puts the six levels on each side of the gap 1.17 eV further apart, on average, than r²SCAN does.", "Tauc's line is fitted to the cells' mean r²SCAN spectrum of independent electrons, raised by that much, where α is 30,000 to 200,000 cm⁻¹. α first reaches 10,000 cm⁻¹ at 6.30 eV and 100,000 cm⁻¹ at 7.50 eV.", "The cells' own indices are 1.609, 1.619, 1.619, 1.601, and those cells' mean density is 2.984 g/cm³."]}, "run_times": ["melt and quench on the learned potential PET-MAD-S 1.6 (with VASP's single points, to correct its pressure), 6 runs (99 atoms): 5,242 to 11,307 s each on 4 vCPUs (AMD EPYC, Intel Xeon).", "r²SCAN+rVV10 relaxation in VASP, 6 runs (99 atoms): 548 to 2,137 s each on 16 vCPUs (AMD EPYC, Intel Xeon).", "r²SCAN response to a field in VASP, 4 runs (99 atoms): 588 to 1,683 s each on 16 vCPUs (AMD EPYC, Intel Xeon).", "r²SCAN+rVV10 force constants in VASP, 4 runs (99 atoms): 723 to 1,589 s each on 16 vCPUs (AMD EPYC, Intel Xeon).", "r²SCAN+rVV10 elastic constants in VASP, 6 runs (99 atoms): 1,388 to 2,339 s each on 16 vCPUs (AMD EPYC, Intel Xeon).", "HSE06 levels in VASP, 4 runs (99 atoms): 131 to 197 s each on 16 vCPUs (AMD EPYC).", "r²SCAN optical spectrum in VASP, 4 runs (99 atoms): 577 to 911 s each on 16 vCPUs (AMD EPYC)."]}